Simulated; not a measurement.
{"formula": "C14H8AgN3O3", "space_group": "P-1", "property": "band gap", "method": {"name": "HSE06, without phonons or spin–orbit coupling, but for the values that name the coupling", "program": "dft", "known_error": "In our tests on 80 compounds of Cu or Ag, HSE06 missed the measured gap by 0.35 eV on average, and was usually too narrow."}, "notes": ["Coordinates of k are in the reciprocal axes of the conventional cell."], "caution": "The crystal's structure or ground state is in some doubt; see the notes after the results.", "values": {"band_gap_eV": 2.84, "gap_type": "direct", "valence_top_at": "zone-boundary point k = (0, 0.5, 0)", "conduction_bottom_at": "zone-boundary point k = (0, 0.5, 0)", "least_direct_gap_eV": 2.84, "band_gap_with_spin_orbit_eV": 2.83}, "structure": {"cell": {"a": 6.969, "b": 10.105, "c": 10.403, "alpha": 112.79, "beta": 95.1, "gamma": 106.18}, "sites": [["Ag", "2i", 0.1651, 0.0672, 0.1761], ["C", "2i", 0.0388, 0.6966, 0.3656], ["C", "2i", 0.0597, 0.7529, 0.6134], ["C", "2i", 0.0951, 0.223, 0.6239], ["C", "2i", 0.1145, 0.682, 0.4855], ["C", "2i", 0.1502, 0.1605, 0.4936], ["C", "2i", 0.2979, 0.0882, 0.4852], ["C", "2i", 0.3783, 0.5783, 0.9058], ["C", "2i", 0.3694, 0.6504, 0.0476], ["C", "2i", 0.4202, 0.1158, 0.9483], ["C", "2i", 0.4293, 0.0323, 0.4955], ["C", "2i", 0.4703, 0.8066, 0.1216], ["C", "2i", 0.487, 0.6643, 0.8415], ["C", "2i", 0.4945, 0.5948, 0.6957], ["C", "2i", 0.4974, 0.5328, 0.5695], ["O", "2i", 0.054, 0.2743, 0.924], ["O", "2i", 0.0845, 0.8512, 0.9591], ["O", "2i", 0.0829, 0.3921, 0.1534], ["N", "2i", 0.0197, 0.2747, 0.0393], ["N", "2i", 0.0688, 0.1684, 0.3748], ["N", "2i", 0.4112, 0.1833, 0.085], ["H", "2i", 0.1158, 0.7454, 0.7101], ["H", "2i", 0.0801, 0.6445, 0.2648], ["H", "2i", 0.157, 0.2075, 0.7141], ["H", "2i", 0.2164, 0.6177, 0.4813], ["H", "2i", 0.3017, 0.457, 0.8455], ["H", "2i", 0.2831, 0.5832, 0.0967], ["H", "2i", 0.337, -0.0059, 0.8938], ["H", "2i", 0.4654, 0.8689, 0.2317]], "relaxed_in": "r²SCAN+rVV10", "starting_structure": "a measured one from the Crystallography Open Database"}, "ground_state": {"method": "r²SCAN+rVV10", "program": "dft", "energy_above_hull_meV_per_atom": 514, "band_gap_eV": 1.75, "magnetic_order": "none"}, "notes_on_the_results": {"notes": ["The gap with spin–orbit coupling is HSE06's, less the 0.01 eV that the coupling takes from the gap in r²SCAN on this structure.", "The remaining notes are on the crystal's structure and ground state.", "The crystal's relaxation moved far from the starting structure.", "Its volume ends 7% smaller than in the measured structure from which it began. The calculation leaves out thermal and zero-point expansion."]}, "run_times": {"this_property": ["HSE06 single point with band energies (58 atoms, 16 k-points, bands at 5 k-points): 54 s on 32 vCPUs (AMD EPYC).", "r²SCAN single point, 2 runs (58 atoms): 13 s (24 k-points) and 31 s (80 k-points) on 16 vCPUs (AMD EPYC).", "r²SCAN single point with band energies, 3 runs (58 atoms, 24 k-points): from 15 s (bands at 15 k-points) to 31 s (bands at 77 k-points) on 16 vCPUs (AMD EPYC), summing to 68 s.", "r²SCAN+SOC single point with band energies (58 atoms, 24 k-points, with a search for the band edges over many further k-points): 50 s on 16 vCPUs (AMD EPYC).", "Together these used 72 vCPU-minutes.", "Of these, the runs added for a study of the band edges with spin–orbit coupling (methods run: r²SCAN, r²SCAN+SOC) used 43 vCPU-minutes.", "A calculation may also rest on runs that weren't added for it."]}}